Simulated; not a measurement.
{"formula": "Ba5Cr5O14", "space_group": "C2/m", "property": "vacancy", "of": {"defect": "O vacancy", "site": ["O", "4i", 0.3324, 0, 0.008], "charge": 0}, "method": {"name": "r²SCAN+U (U = 1 eV on Cr) supercell, relaxed in a fixed cell", "program": "dft", "known_error": ""}, "notes": ["It is in a ferrimagnetic supercell of 96 atoms that repeats every 11.5 Å.", "With a U, the energy of elemental O has a shift that is fitted to measured formation enthalpies.", "In the compound the chemical potential of O is at most its element's, and wherever it is lower, the vacancy costs less by as much.", "Only the neutral defect was calculated, though in a crystal with a gap a charged one may cost less.", "An element's sites are numbered in the order in which the structure lists them.", "The remaining notes are on the crystal's structure and ground state.", "In our tests on oxides, the gap in r²SCAN with a U missed measured ones by 0.5 eV on average, and was about as often too wide as too narrow.", "r²SCAN+U can choose the wrong magnetic order, or give one to a crystal that really has none.", "With a U, an order of the d orbitals can distort a crystal far more than it really does."], "structure": {"cell": {"a": 9.958, "b": 5.726, "c": 11.945, "beta": 90.3}, "sites": [["Ba", "2a", 0, 0, 0], ["Ba", "4i", 0.332, 0, 0.5781], ["Ba", "4i", 0.3346, 0, 0.2304], ["Cr", "2c", 0, 0, 0.5], ["Cr", "4i", 0.0038, 0, 0.2899], ["Cr", "4i", 0.332, 0, 0.8665], ["O", "4i", 0.1529, 0, 0.3972], ["O", "4i", 0.1658, 0, 0.8064], ["O", "4i", 0.3324, 0, 0.008], ["O", "8j", 0.0723, 0.2241, 0.6004], ["O", "8j", 0.0842, 0.2498, 0.1918]], "relaxed_in": "r²SCAN+U (U = 1 eV on Cr)", "starting_structure": "a calculated one from the Materials Project"}, "values": {"formation_energy_with_its_atom_put_in_its_element_eV": 3.34, "element_as": "O₂'s fitted energy", "change_of_net_moment_muB": 2.0}, "ground_state": {"method": "r²SCAN+U", "program": "dft", "energy_above_hull_meV_per_atom": 0, "magnetic_order": "ferrimagnetic"}, "notes_on_the_results": {"notes": ["Of the sites that DFT relaxed, the cheapest is O3.", "Relaxing moves the nearest atom, Cr, by 0.15 Å outwards.", "The crystal's gap in r²SCAN+U is 0.21 eV, and the vacancy leaves no level deep in it, and no free electrons or holes. Its filled levels lie in the valence band or near it, so any electrons that it frees lie that low, which doesn't rule out a deep donor.", "Taken as a simple anion's, the vacancy frees two electrons. A U can hold them on single atoms, so relaxations were started with them on chosen atoms, and with none chosen. In the lowest, they go mainly to 1 Cr at 1.7 Å and 1 Cr at 8.9 Å from the empty site. The moment within those atoms' spheres is 2.0 to 2.3 μB, against 1.4 to 1.6 in the crystal. Of the three starts, one ended in that state. The start on 1 Cr at 1.7 Å and 1 Cr at 3.7 Å ended with them partly on 1 Cr at 1.7 Å and 2 Cr at 6.7 Å, 0.05 eV higher. The start with none chosen ended with them partly on 1 Cr at 1.7 Å and 2 Cr at 6.7 Å, 0.05 eV higher. Other placements may be lower.", "The vacancy is set against the supercell relaxed without it, which lies 0.02 eV above the undistorted crystal. A learned potential (PET-OMat) gave DFT its first guesses, and found no other low minimum by pushing the atoms around this vacancy. Also relaxed: O4, 0.02 eV higher (its largest move is O's 0.45 Å); O1, 0.12 eV higher (its largest move is O's 0.33 Å); O5, 0.85 eV higher (its largest move is O's 0.61 Å and its shortest new contact is Ba–O at 2.72 Å); O2, 0.87 eV higher.", "The remaining notes are on the crystal's structure and ground state.", "The crystal's structure is within 0.1 Å of space group P-3m1.", "The crystal's relaxation began in space group P-3m1 with 24 atoms in the primitive cell, and didn't keep that symmetry."]}, "run_times": {"this_property": ["The learned potential PET-OMat, relaxations of a supercell with a vacancy (95 atoms, 5 defect positions): 2.5 min on 16 vCPUs (Intel Xeon).", "r²SCAN+U relaxation in a fixed cell, 16 runs (9 k-points, spin-polarised): from 3.2 min (95 atoms, 8 steps) to 17 min (95 atoms, 19 steps) on 16 vCPUs, summing to 2.7 h.", "r²SCAN+U single point, 6 runs (spin-polarised): from 18 s (24 atoms, 36 k-points) to 12 min (95 atoms, 36 k-points) on 16 vCPUs, summing to 24 min.", "Together these used 50 vCPU-hours.", "Its runs, timed or not, include those on the perfect crystal, but not any shared ones behind its element's energy."]}}